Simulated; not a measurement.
{"formula": "PuCl3", "space_group": "R-3", "property": "effective masses", "method": {"name": "r²SCAN+rVV10 without spin–orbit coupling or phonons, as the bare bands' conductivity masses, averaged over each edge's carriers at 300 K", "program": "The DFT code and BoltzTraP2 26.3.1"}, "notes": ["A carrier's mass is the harmonic mean over directions.", "The distance to the next band is the least at one k-point, among the states within 0.1 eV of the edge.", "The masses are averaged over magnetic domains.", "The moments are held in their order, which a real crystal may have lost at 300 K. Another order, even of nearly the same energy, can halve or double a heavy mass.", "Values are capped at 50 mₑ. A heavier mass is only rough, and the interpolation's noise can make it far too light.", "In reality an actinide's 5f bands are much changed by spin–orbit coupling and by correlation, which are left out, so the figures for any edge that is made of them are only a rough guide.", "The remaining notes are on the crystal's structure and ground state.", "A partly filled 5f shell has several states in r²SCAN, and a calculation can end in one that is up to 0.1 eV per atom above the lowest, with another gap and another ranking of the magnetic orders.", "r²SCAN puts the filled 5f levels of plutonium too high and the empty ones too low, so the real gap may be much wider than r²SCAN's, as it was by 1.5 to 2 eV in our tests of three dioxides.", "With spin–orbit coupling a gap in r²SCAN+rVV10 is usually too narrow, so it needn't be nearer the real one than the gap without.", "r²SCAN+rVV10 can choose the wrong magnetic order, or give one to a crystal that really has none."], "caution": "Some of these results are doubtful; see the notes after them.", "structure": {"cell": {"a": 7.135, "c": 17.436}, "sites": [["Pu", "6c", 0, 0, 0.1674], ["Cl", "18f", 0.0009, 0.3553, 0.5833]], "relaxed_in": "r²SCAN+rVV10", "starting_structure": "a calculated one from the Alexandria database"}, "values": {"electron_mass_mₑ": "over 50", "electron_masses_by_direction_mₑ": {"in the ab plane": "over 50", "along c": "over 50"}, "electron_density_of_states_mass_mₑ": 23, "effective_density_of_conduction_states_at_300_K_per_cm3": 2.8e+21, "distance_to_the_next_conduction_band_of_its_spin_eV": 0.1, "hole_mass_mₑ": "over 50", "hole_masses_by_direction_mₑ": {"in the ab plane": "over 50", "along c": "over 50"}, "hole_density_of_states_mass_mₑ": 31, "effective_density_of_valence_states_at_300_K_per_cm3": 4.4e+21, "distance_to_the_next_valence_band_of_its_spin_eV": 0.03}, "ground_state": {"method": "r²SCAN+rVV10", "program": "dft", "energy_above_hull_meV_per_atom": 104, "magnetic_order": "antiferromagnetic"}, "notes_on_the_results": {"notes": ["Electrons: 270 mₑ in the ab plane and 1400 along c, with a harmonic mean of 370. Their density-of-states mass, with all bands and valleys, is 23.2 mₑ. At the edge's own wavevector, the next band of its spin lies 0.11 eV higher. Among the states within 0.1 eV of the edge, that vertical distance falls to about 0.10 eV.", "Holes: 4500 mₑ in the ab plane and 2100 along c, with a harmonic mean of 3300. Their density-of-states mass, with all bands and valleys, is 31.1 mₑ. At the edge's own wavevector, the next band of its spin lies 0.04 eV lower. Among the states within 0.1 eV of the edge, that vertical distance falls to about 0.03 eV.", "The gap of these bands, 1.01 eV, is well under HSE06's, 3.46, so their edges may be other states than the real ones, or have other shapes.", "The magnetic cell is twice as large as the crystal's primitive cell. That folds the bands, so the next band can be the same one, brought from another wavevector.", "The remaining notes are on the crystal's structure and ground state.", "The crystal lies 104 meV per atom above another structure of this formula, a measured one (COD 1536863) in space group P6_3/m.", "The ground state's moments on plutonium are the spins alone, without the orbital moments that spin–orbit coupling brings. The real moments on plutonium, and their order, may be quite different, or they may vanish.", "In its magnetic order, a distortion strains the crystal by up to 0.7% and shifts atoms by up to 0.08 Å, which is averaged out in the structure that is given."], "on_the_method": {"known_error": "We have no test on magnets or on bands as narrow as its electrons' and holes', whose masses depend strongly on the functional, and whose real carriers often hop as small polarons."}}, "run_times": {"this_property": ["r²SCAN+rVV10 single point with band energies, 4 runs (16 atoms, 108 k-points, spin-polarised): from 2.5 min to 4.5 min (both of those: bands at 320 k-points) on 16 vCPUs, summing to 14 min.", "BoltzTraP2, band interpolation and Boltzmann transport (16 atoms, 20 bands, 50 irreducible k-points): 6 s on 4 vCPUs (AMD EPYC).", "Together these used 3.7 vCPU-hours."]}}